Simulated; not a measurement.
{"material": "amorphous SiO₂/largely crystalline HfO₂ with an oxide layer of 75% Tm and 25% Po", "family": "dipole layers between amorphous silica and largely crystalline hafnia", "design": {"dopant": "Po", "codopant": "Tm", "share": 75}, "added_cations_1e14_per_cm2": {"Po": 1.81, "Tm": 5.44}, "method": "Learned potentials made this structure. NEP89 quenched the two films, and PET-MAD relaxed them, and then, with every mass set to 25 u, melted the middle of the stack at 5000 K, held it at 3200 K for 4.5 ps, cooled it to 1400 K in 9 ps and then to 100 K, and relaxed it. r²SCAN in our DFT code at 500 eV (PAW, Γ point, dipole correction) then relaxed it for up to 12 steps, towards 0.12 eV/Å. Atoms tagged 0 stayed where the potentials put them, and those tagged 2 moved as one body. The undoped stacks' and crystalline oxides' values were calculated beforehand in our DFT code, with the same PAW files. A threshold shift is the vacuum step of a blank, which is the same stack with a layer of HfO₂, less this stack's. The learned potential is poor for open 4f shells, so it melted Lu in place of Tm, and only the DFT relaxation tells the two apart. There Tm is trivalent, with its 4f electrons held in the core, so their levels are left out of the gap.", "check_against_measurements": "This method missed its check: for six elements, differences between mean shifts were 0.32 V off, where 0.25 was allowed and predicting no change gives 0.44. That supports a large change's direction, and not its size. The other quantities are unchecked. No measured shift was compared for Po. No measured shift was compared for Tm.", "limits": "There is no silicon channel, gate metal or fixed charge, and the layer was put at the interface by hand. The potentials have no explicit long-range electrostatics. PET-MAD's energies favour large dipoles more than r²SCAN's do, so it probably exaggerates differences between layers. The slab's free faces can set its gap. The melt's height is fixed by an assumed volume for each oxide, which the added thickness mostly repeats.", "note": "This is one small glass. Its step scatters from glass to glass by 0.6 to 1.2 V, depending on the layer, so only the mean of many is a prediction. A state's shares are as our DFT code divides it among the atoms, and another division would give other shares.", "caution": "Some of these results are doubtful; see the notes after them.", "zero_of_the_shifts": "The blank only adds HfO₂ to HfO₂, which should shift nothing, yet its vacuum step lies 0.26 ± 0.05 V from that of the stack with no layer, for an unknown cause. So the zero of these shifts is unsure by about that much, and those from the blank were mostly more negative than the measured ones.", "threshold_shift_of_all_cells_V": {"mean": -0.529, "standard_error": 0.073, "cells": 125, "mean_from_the_stack_with_no_layer": -0.262}, "r2SCAN": {"vacuum_step_hafnia_less_silica_eV": -0.522, "slab_gap_eV": 3.506, "highest_filled_state_shares": {"Si": 0.0, "O": 0.94, "Hf": 0.03, "Po": 0.01, "Tm": 0.02}, "lowest_empty_state_shares": {"Si": 0.02, "O": 0.49, "Hf": 0.0, "Po": 0.47, "Tm": 0.02}, "threshold_shift_V": -1.31, "largest_force_left_eV_per_angstrom": 0.25, "dopants": {"Po": {"effective_coordination_number": 4.28, "oxygen_bond_angstrom": 2.084, "share_of_its_oxygens_on_Si": 0.33, "share_of_its_oxygens_on_Hf": 0.56}, "Tm": {"effective_coordination_number": 5.74, "oxygen_bond_angstrom": 2.256, "share_of_its_oxygens_on_Si": 0.48, "share_of_its_oxygens_on_Hf": 0.52}}, "Si_O_Si_bridges": 41, "oxygens_on_one_Si": 14, "O_O_bonds": 0}, "structure_from_the_learned_potentials": {"cell_angstrom": [10.5, 10.5, 29.0], "elements": "Si O O O O Si O Si O O O O O O O O Si O O O O Si Si O Si Si Si Si O O O O O O O O O Si O O O Si Si O O O Si O Si Si Si Si O O Si O O O O O O O Si Si O O Si Si O Si O O Hf O O O Hf O O Hf O Hf Hf Hf O O O Hf Hf Hf O O O O O O O O O O O Hf O Hf Hf O O O Hf Hf O Hf O Hf O O O O O Hf Hf O O O O O Hf O O O O Hf Hf O Hf O O O O O O O Hf Hf Po O O O O O Tm O Tm O O O Tm O Tm Tm O O Po Tm O", "tags": "111110011001101000000000011101110111111111001001100110110110101100000001212111111121211212121212122122221121111111212222212221112212211122221222111111111111111111111", "positions_angstrom": [[1.856, 9.009, 10.942], [6.295, 4.362, 11.438], [9.55, 0.403, 11.783], [2.674, 7.646, 10.55], [4.297, 0.018, 10.414], [8.188, 0.898, 6.689], [1.486, 5.811, 5.04], [5.207, 0.516, 11.71], [2.544, 5.361, 12.131], [5.612, 6.841, 7.037], [10.018, 4.666, 8.3], [8.265, 2.522, 10.69], [10.211, 4.016, 14.663], [2.063, 1.444, 7.66], [8.82, 9.069, 10.093], [3.98, 1.221, 5.712], [5.26, 0.381, 6.282], [0.76, 6.857, 7.356], [5.217, 0.581, 7.883], [10.128, 4.132, 5.793], [8.543, 2.496, 7.016], [6.962, 6.324, 7.835], [1.515, 7.2, 5.95], [6.756, 0.891, 5.877], [4.861, 9.972, 8.991], [2.728, 6.031, 10.635], [9.703, 1.821, 10.976], [0.274, 2.87, 13.697], [9.312, 0.175, 5.715], [2.585, 9.453, 12.308], [5.784, 6.938, 11.222], [4.109, 5.316, 10.109], [3.102, 7.544, 6.163], [0.383, 8.574, 11.455], [4.126, 0.83, 12.926], [3.651, 7.778, 18.013], [6.275, 9.394, 9.547], [0.762, 0.163, 15.049], [1.677, 10.153, 9.762], [10.478, 1.585, 9.52], [6.533, 5.462, 9.115], [7.012, 2.9, 11.683], [1.259, 4.335, 5.754], [4.125, 8.691, 8.298], [1.526, 5.552, 9.663], [7.865, 5.227, 6.97], [2.407, 1.551, 6.03], [8.497, 8.711, 12.71], [7.974, 6.863, 15.08], [0.943, 5.465, 8.177], [9.067, 4.085, 7.049], [7.732, 9.151, 8.951], [5.765, 1.947, 11.221], [0.387, 9.993, 7.579], [9.44, 9.268, 11.544], [10.417, 1.439, 14.448], [1.448, 0.438, 5.334], [10.438, 2.776, 12.089], [6.312, 10.092, 12.395], [7.754, 7.709, 8.268], [2.312, 0.098, 14.632], [8.077, 10.421, 8.034], [5.696, 5.555, 10.483], [3.391, 9.986, 13.591], [0.643, 8.482, 5.397], [5.111, 9.277, 5.958], [0.287, 9.986, 5.956], [4.492, 8.036, 6.841], [2.027, 2.975, 5.296], [0.948, 0.635, 8.581], [1.867, 4.512, 7.257], [1.902, 2.99, 13.736], [8.416, 9.826, 22.421], [9.53, 6.932, 15.398], [4.535, 9.819, 23.907], [3.483, 2.75, 20.317], [9.886, 1.349, 19.867], [5.899, 2.912, 19.645], [9.0, 9.831, 20.14], [2.074, 6.464, 18.57], [8.682, 7.944, 18.324], [4.887, 8.069, 19.761], [0.581, 1.065, 23.518], [0.614, 4.523, 16.44], [7.301, 1.077, 22.138], [5.989, 6.364, 20.066], [0.075, 3.289, 18.011], [5.833, 1.072, 23.532], [7.25, 6.25, 18.447], [3.173, 6.31, 22.427], [6.13, 0.84, 18.115], [1.726, 9.812, 23.946], [5.452, 5.063, 18.008], [4.535, 6.314, 23.909], [3.447, 6.447, 20.255], [1.728, 6.31, 23.946], [0.09, 5.805, 17.962], [6.981, 6.326, 23.96], [1.73, 2.811, 23.945], [0.77, 6.25, 20.212], [4.585, 4.57, 21.944], [0.584, 8.063, 23.523], [4.582, 1.067, 21.946], [0.582, 4.563, 23.522], [2.027, 2.698, 18.706], [6.057, 9.786, 20.083], [4.538, 2.822, 23.901], [6.17, 8.182, 18.056], [7.184, 2.717, 18.069], [9.967, 7.791, 19.901], [4.467, 3.69, 14.112], [4.909, 1.081, 19.772], [2.138, 3.201, 16.618], [9.933, 4.536, 19.686], [9.828, 1.077, 21.934], [0.732, 2.968, 20.28], [9.833, 8.071, 21.939], [4.586, 8.062, 21.949], [9.786, 9.826, 23.892], [5.832, 4.572, 23.534], [8.419, 6.326, 22.427], [7.09, 8.314, 14.892], [7.304, 8.074, 22.141], [6.981, 2.824, 23.954], [6.978, 9.824, 23.951], [6.484, 3.15, 16.305], [4.659, 4.638, 19.826], [3.454, 9.778, 20.055], [2.055, 1.062, 22.13], [9.787, 6.32, 23.9], [8.657, 2.889, 20.341], [8.417, 2.827, 22.423], [3.171, 9.813, 22.428], [8.649, 6.268, 20.245], [7.52, 9.875, 18.451], [1.195, 0.703, 19.141], [9.83, 4.574, 21.938], [2.059, 8.061, 22.137], [7.303, 4.579, 22.143], [2.055, 4.562, 22.132], [3.542, 1.321, 18.209], [9.789, 2.822, 23.894], [5.834, 8.07, 23.536], [3.171, 2.814, 22.423], [2.446, 9.978, 18.094], [7.473, 6.084, 13.756], [2.964, 4.56, 18.639], [10.276, 9.467, 14.596], [0.766, 10.457, 16.659], [7.211, 6.25, 16.381], [6.412, 7.999, 12.816], [7.365, 2.76, 13.233], [6.529, 4.292, 14.547], [8.207, 4.484, 18.391], [0.941, 8.359, 18.5], [4.9, 5.918, 15.255], [8.268, 10.173, 14.376], [8.597, 1.225, 18.335], [3.94, 4.493, 16.437], [10.004, 8.522, 16.654], [8.316, 9.858, 16.502], [4.394, 8.932, 14.291], [3.394, 3.448, 12.494], [5.166, 7.733, 16.086], [2.181, 5.852, 16.525]]}, "structure_after_r2SCAN": {"cell_angstrom": [10.5, 10.5, 29.0], "elements": "Si O O O O Si O Si O O O O O O O O Si O O O O Si Si O Si Si Si Si O O O O O O O O O Si O O O Si Si O O O Si O Si Si Si Si O O Si O O O O O O O Si Si O O Si Si O Si O O Hf O O O Hf O O Hf O Hf Hf Hf O O O Hf Hf Hf O O O O O O O O O O O Hf O Hf Hf O O O Hf Hf O Hf O Hf O O O O O Hf Hf O O O O O Hf O O O O Hf Hf O Hf O O O O O O O Hf Hf Po O O O O O Tm O Tm O O O Tm O Tm Tm O O Po Tm O", "tags": "111110011001101000000000011101110111111111001001100110110110101100000001212111111121211212121212122122221121111111212222212221112212211122221222111111111111111111111", "positions_angstrom": [[1.787, 9.164, 10.999], [6.269, 4.572, 11.519], [9.42, 0.693, 11.62], [2.505, 7.808, 10.459], [4.232, 0.138, 10.31], [8.188, 0.898, 6.689], [1.486, 5.811, 5.04], [5.035, 0.828, 11.559], [2.463, 5.653, 12.119], [5.612, 6.841, 7.037], [10.018, 4.666, 8.3], [8.181, 2.757, 10.504], [10.224, 4.79, 14.163], [2.063, 1.444, 7.66], [8.964, 9.137, 9.99], [3.98, 1.221, 5.712], [5.26, 0.381, 6.282], [0.76, 6.857, 7.356], [5.217, 0.581, 7.883], [10.128, 4.132, 5.793], [8.543, 2.496, 7.016], [6.962, 6.324, 7.835], [1.515, 7.2, 5.95], [6.756, 0.891, 5.877], [4.861, 9.972, 8.991], [2.663, 6.219, 10.606], [9.65, 2.082, 10.787], [0.172, 3.474, 13.392], [9.312, 0.175, 5.715], [2.734, 9.546, 12.248], [5.799, 7.145, 11.128], [4.078, 5.503, 10.144], [3.102, 7.544, 6.163], [0.338, 8.894, 11.645], [3.876, 1.28, 12.654], [3.471, 9.032, 17.653], [6.29, 9.426, 9.57], [0.413, 0.819, 14.676], [1.637, 10.273, 9.804], [10.451, 1.692, 9.384], [6.51, 5.478, 9.123], [6.938, 3.039, 11.525], [1.259, 4.335, 5.754], [4.125, 8.691, 8.298], [1.534, 5.583, 9.647], [7.865, 5.227, 6.97], [2.407, 1.551, 6.03], [8.209, 9.084, 12.487], [7.909, 7.514, 14.829], [0.943, 5.465, 8.177], [9.067, 4.085, 7.049], [7.755, 9.156, 8.963], [5.659, 2.194, 10.964], [0.387, 9.993, 7.579], [9.354, 9.52, 11.501], [10.122, 2.149, 14.181], [1.448, 0.438, 5.334], [10.384, 3.163, 11.777], [6.074, 10.462, 12.382], [7.754, 7.709, 8.268], [1.938, 0.65, 14.195], [8.077, 10.421, 8.034], [5.677, 5.733, 10.475], [3.198, 10.479, 13.48], [0.643, 8.482, 5.397], [5.111, 9.277, 5.958], [0.287, 9.986, 5.956], [4.492, 8.036, 6.841], [2.027, 2.975, 5.296], [0.948, 0.635, 8.581], [1.867, 4.512, 7.257], [1.786, 3.283, 13.509], [8.222, 11.006, 22.019], [9.499, 7.498, 15.063], [4.341, 11.0, 23.505], [3.28, 3.921, 19.909], [9.724, 2.457, 19.478], [5.681, 4.179, 19.176], [8.822, 11.003, 19.755], [1.966, 7.618, 18.118], [8.533, 9.089, 18.048], [4.71, 9.265, 19.406], [0.387, 2.245, 23.116], [0.479, 5.802, 15.892], [7.106, 2.258, 21.736], [5.796, 7.496, 19.755], [-0.043, 4.692, 17.514], [5.638, 2.252, 23.129], [7.141, 7.46, 18.231], [2.979, 7.491, 22.025], [6.024, 2.043, 17.79], [1.532, 10.993, 23.543], [5.044, 6.565, 17.523], [4.341, 7.494, 23.507], [3.244, 7.634, 19.858], [1.533, 7.49, 23.544], [-0.009, 7.208, 17.412], [6.786, 7.506, 23.557], [1.536, 3.991, 23.543], [0.605, 7.332, 19.762], [4.391, 5.75, 21.542], [0.389, 9.243, 23.12], [4.387, 2.248, 21.544], [0.388, 5.743, 23.119], [1.845, 3.873, 18.218], [5.831, 10.971, 19.692], [4.344, 4.002, 23.498], [6.049, 9.295, 17.759], [7.111, 3.852, 17.781], [9.884, 8.949, 19.557], [4.344, 4.187, 13.942], [4.691, 2.284, 19.355], [1.988, 4.38, 16.138], [9.78, 5.701, 19.279], [9.634, 2.257, 21.532], [0.518, 4.113, 19.793], [9.638, 9.251, 21.536], [4.391, 9.242, 21.547], [9.591, 11.006, 23.49], [5.638, 5.753, 23.131], [8.224, 7.506, 22.025], [7.028, 8.946, 14.636], [7.109, 9.254, 21.739], [6.787, 4.004, 23.551], [6.784, 11.004, 23.548], [6.263, 4.326, 16.056], [4.44, 5.849, 19.414], [3.233, 10.97, 19.647], [1.86, 2.243, 21.728], [9.592, 7.501, 23.498], [8.453, 3.997, 19.902], [8.222, 4.007, 22.02], [2.977, 10.994, 22.026], [8.515, 7.444, 19.895], [7.381, 11.028, 18.019], [0.979, 1.908, 18.599], [9.636, 5.754, 21.536], [1.864, 9.241, 21.735], [7.109, 5.76, 21.741], [1.86, 5.742, 21.73], [3.388, 2.501, 17.773], [9.594, 4.003, 23.492], [5.64, 9.25, 23.134], [2.977, 3.994, 22.021], [2.26, 11.096, 17.679], [7.46, 6.609, 13.573], [2.758, 5.707, 18.241], [9.926, 10.131, 14.243], [0.494, 11.15, 16.272], [7.158, 7.206, 16.227], [6.046, 8.284, 12.816], [7.259, 2.763, 13.075], [6.419, 4.842, 14.059], [8.035, 5.662, 18.097], [0.857, 9.537, 18.243], [4.97, 6.752, 14.545], [7.888, 10.872, 13.925], [8.525, 2.356, 17.868], [3.878, 5.441, 15.937], [9.799, 9.261, 16.329], [8.042, 10.807, 16.119], [4.219, 9.682, 14.406], [3.285, 3.762, 12.366], [5.076, 8.386, 15.983], [2.184, 7.004, 16.063]]}, "notes_on_the_results": {"known_limit": "Where our DFT code holds a lanthanide's 4f shell in the core, it uses pslibrary's PAW files with an added f projector. That projector was set by agreement with VASP, so a repeat in VASP isn't wholly independent. "}, "run_times": ["melt and quench of 2 cells with the learned potential PET-MAD, 64 runs (165 atoms): 2,279 to 7,648 s each on 4 vCPUs (AMD EPYC, Intel Xeon).", "r²SCAN relaxation in our DFT code, 127 runs (165 atoms): 363 to 1,879 s each on 16 vCPUs (AMD EPYC, Intel Xeon).", "HSE06 single point in our DFT code, 4 runs (165 atoms): 775 to 1,304 s each on 16 vCPUs (AMD EPYC, Intel Xeon)."]}